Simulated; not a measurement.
{"film": "amorphous In–Zn oxide (In:Zn = 1:5)", "defect": "one added H", "method": "Plane-wave PAW DFT in VASP 6.6.1, with the potentials In_d, Ga_d_GW, Zn, O and H, at 450 eV, in a periodic amorphous cell of about 72 metal atoms, made self-consistent at the one k-point (¼, ¼, ¼). Each run begins with a rough one in PBEsol, which in a charged cell gives a BRMIX warning, as it starts from neutral atoms. Every run is a single point at a structure that r²SCAN relaxed in our DFT code, in a cell that a learned potential had quenched. A defect's structure is a minimum from a search about one site. It needn't be the lowest there, nor its charge the stable one. The cell has one defect for about 100 O, and a uniform background cancels any charge. Its O are matched to the perfect film's by the least movement, which also names any vacant site, and a distance from the defect is from the nearest of that site and its H. r²SCAN and LAK are meta-GGAs, and HSE06 is a screened hybrid. A quadrupole coupling, as NMR sees it, is C_Q = eQV_zz/h, where V_zz is the largest principal value in size of the electric field gradient at the nucleus, with the atoms at rest and no spin. η is that tensor's asymmetry, from 0 to 1, and near 1 the sign of C_Q means little. Q is 2.85783 for ²H, −25.58 for ¹⁷O, 772 for ¹¹⁵In, 107 for ⁷¹Ga and 122 for ⁶⁷Zn, in mb (Pyykkö, Mol. Phys. 116, 1328, 2018), the last good to 8%. The cores are frozen, so their polarisation is left out. The atoms described are any H, any hydroxyl's O, the nearest metal to any H on metal and, where electrons are trapped, the nearby metal or pair of metals whose spheres gain most s electrons in r²SCAN. Beside an H, those must also match the metals that hold the electrons in our DFT code. If that leaves no O or no metal, the most changed one is added, which is that within 4 Å whose 1s level the defect moves most, up or down. In, Ga and Zn count as bonded to O within 2.65, 2.35 and 2.5 Å, and to H within 2.45, 2.2 and 2.25, and H to O within 1.3.", "film's_making": "The film is modelled by 6 cubic, periodic and stoichiometric cells of 150 atoms, with no surface and no hydrogen of their own. A learned potential cooled each from a melt, at 30 K/ps from 1,900 to 700 K, at no pressure. Most compositions were cooled more slowly, but those like this one then tend to crystallise. 2 more of this film's cells were dropped for beginning to crystallise. r²SCAN relaxed the cells to zero pressure, though a cube keeps a shear stress of about 1 GPa, and aged them: it put a vacancy (neutral, and +2) or a proton at each O, or a hydride beside each metal atom, relaxed, undid that and relaxed again, and kept any form that was over 0.04 eV lower with no O–O or metal–metal bond. A wider search can still find lower ones. A sputtered or ALD film isn't made so, and its structure may differ.", "known_errors": "Against PySCF's r²SCAN with all electrons in 11 small molecules, the gradients at In, Ga and Zn were on average 10 to 12% too small with the usual potentials, and 2 to 4% with semicore ones, which free the next s and p shells. With either they were about 4% too small at O, and 3% too large at H. In four cells of amorphous InGaZnO₄, semicore potentials raised In's by 10%, Ga's by 9% and Zn's by 4%. No value here is corrected for that. In five defects' cells with the usual potentials, a cutoff of 600 eV or four k-points moved an element's in r²SCAN by under 1% on average. No larger cell was tried, and no second code has repeated a film.", "lab_check": "Against seven measured couplings of Zn, Ga and O in crystalline oxides and hydroxides, r²SCAN's median miss was 20%, which misses our bar of 15%, LAK's 20% and HSE06's 18%. r²SCAN's were 20 to 26% too small at three Ga, 43% at the one Zn, and up to 17% too large at three O. With semicore potentials, which we tried afterwards, its median miss was 18%. We found none at In or H, or in a film.", "series": "Quadrupole couplings: added H atoms in amorphous In–Zn oxide (In:Zn = 1:5)", "cell": {"name": "cell 6, site 72", "atoms_with_no_defect": "In12 Zn60 O78", "side_Å": 12.22, "film's_density_g/cm³": 5.92}, "charge": "+1", "hydrogen_is": "a hydroxyl", "atoms_within_4_Å_of_the_defect_or_described_below,_by_their_numbers_in_this_cell,_xyz_in_Å": "H 150: 0.00 0.00 0.00; O 138: -0.30 -0.16 0.93; O 141: 0.40 0.19 -1.66; Zn 30: -1.88 1.16 0.81; Zn 70: 2.08 -1.10 -0.46; Zn 26: 1.33 0.41 2.03; O 91: -0.76 2.55 -0.11; O 79: 0.78 -2.50 -0.66; In 2: -1.05 -2.46 0.42; Zn 13: 0.57 2.15 -1.59; In 5: -1.51 -0.08 -2.44; O 72: -2.57 -1.25 -0.42; O 131: 2.70 -0.71 1.27; O 93: 2.14 2.56 -0.52; Zn 60: 1.87 -0.17 -2.88; Zn 14: 0.62 3.23 1.15; O 94: -1.91 1.65 2.71; O 110: -2.63 1.59 -2.13; O 78: 3.40 -0.11 -1.59; O 89: 1.72 2.32 2.47; Zn 28: 0.11 -2.91 -2.51; O 109: -1.26 -2.67 2.55", "nuclei": [{"nucleus": "²H of atom 150", "is": "a hydroxyl's H", "neighbours_(and_how_many_O_each_metal_has)": "nearest O at 0.989 and 1.72 Å; its O has Zn at 2.04 Å (4 O), Zn at 2.06 Å (4 O), In at 2.47 Å (6 O)", "C_Q_MHz": {"r²SCAN": 0.216, "LAK": 0.213, "HSE06": 0.217}, "η": {"r²SCAN": 0.05, "LAK": 0.06, "HSE06": 0.06}}, {"nucleus": "¹⁷O of atom 138", "is": "a hydroxyl's O", "neighbours_(and_how_many_O_each_metal_has)": "Zn at 2.04 Å (4 O), Zn at 2.06 Å (4 O), In at 2.47 Å (6 O); H at 0.989 Å", "from_the_defect_Å": 0.99, "in_the_perfect_film": "Zn at 1.96 Å (4 O), Zn at 2.00 Å (4 O), Zn at 2.12 Å (4 O), In at 2.24 Å (6 O)", "moved_from_there_Å": 0.24, "in_the_perfect_film_in_r²SCAN": {"C_Q_MHz": 3.53, "η": 0.43}, "C_Q_MHz": {"r²SCAN": -4.06, "LAK": -4.46, "HSE06": -4.11}, "η": {"r²SCAN": 0.5, "LAK": 0.44, "HSE06": 0.49}}, {"nucleus": "⁶⁷Zn of atom 70", "is": "the most changed metal within 4 Å", "neighbours": "O at 1.87, 1.92, 1.99 and 2.43 Å; nearest metal Zn at 2.60 Å", "from_the_defect_Å": 2.4, "in_the_perfect_film": "O at 1.90, 1.97, 2.00 and 2.12 Å; nearest metal Zn at 2.63 Å", "moved_from_there_Å": 0.81, "in_the_perfect_film_in_r²SCAN": {"C_Q_MHz": -25.0, "η": 0.59}, "C_Q_MHz": {"r²SCAN": 44.6, "LAK": 45.5, "HSE06": 45.2}, "η": {"r²SCAN": 0.3, "LAK": 0.3, "HSE06": 0.32}}], "other_atoms_within_4_Å": {"columns": "the atom (and its neighbours), its distance from the defect in Å, C_Q in MHz in the perfect film in r²SCAN, the same here in r²SCAN, LAK and HSE06, and η here in r²SCAN", "rows": ["O 141 (InZn3) 1.71 -3.51 -2.69 -2.56 -2.88 0.11", "Zn 30 (4 O) 2.35 -14.6 12.7 13.1 13.0 0.85", "Zn 26 (4 O) 2.46 -12.3 -13.3 -13.6 -14.0 0.35", "O 91 (Zn4) 2.66 2.48 2.56 2.44 2.62 0.11", "O 79 (InZn3) 2.70 1.02 -2.46 -2.40 -2.51 0.69", "In 2 (6 O) 2.70 156 199 199 211 0.41", "Zn 13 (4 O) 2.74 12.4 12.7 13.0 13.0 0.53", "In 5 (5 O, was 4 O) 2.88 251 -281 -280 -297 0.81", "O 72 (In3Zn, was In2Zn) 2.89 -2.56 2.87 2.78 2.94 0.41", "O 131 (Zn3) 3.07 -2.72 2.72 2.49 2.87 0.49", "O 93 (InZn3) 3.38 -2.41 -2.72 -2.56 -2.89 0.48", "Zn 60 (4 O) 3.44 -14.9 -14.9 -15.1 -15.6 0.53", "Zn 14 (5 O) 3.48 -15.7 -16.5 -16.9 -17.2 0.44", "O 94 (Zn4) 3.70 0.96 1.12 1.04 1.13 0.57", "O 110 (InZn3) 3.74 -2.44 -2.38 -2.19 -2.57 0.25", "O 78 (In2Zn2, was In2Zn) 3.75 3.42 -3.17 -3.01 -3.32 0.35", "O 89 (Zn4) 3.80 1.39 -1.22 -1.18 -1.25 0.99", "Zn 28 (4 O) 3.85 -12.5 -9.3 -9.6 -9.6 0.84", "O 109 (In2Zn2) 3.90 4.50 4.73 4.47 4.93 0.55"]}, "run_times": ["r²SCAN ground state, with core levels and field gradients, in VASP, 2 runs (150 to 151 atoms): 516 to 560 s each on 16 vCPUs (AMD EPYC).", "LAK ground state, with core levels and field gradients, in VASP (151 atoms): 427 s on 16 vCPUs (AMD EPYC).", "HSE06 ground state, with core levels and field gradients, in VASP (151 atoms): 1,806 s on 16 vCPUs (Intel Xeon)."]}